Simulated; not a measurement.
{"formula": "Yb2Cd(BO3)2", "space_group": "C2/m", "property": "magnetic ground state among collinear orders", "method": {"name": "r²SCAN", "program": "dft", "known_error": "On compounds of Ce, Yb and the actinides in our tests, it told rightly whether a magnet has a net moment or is an antiferromagnet in 29 of 41, and gave moments to 30 of 43 that have no magnetic order. Its competing phases and elements may have used any of our builds. Put on one zero, their energies agreed within 0.13 meV per atom in nine of ten, but about one magnetic run in fifty ended in another state."}, "notes": ["The values leave out spin–orbit coupling.", "r²SCAN binds trivalent Yb too weakly, by about 0.6 eV for each Yb atom beyond its usual error, and divalent YbCl₂ by 0.4, in our tests against measurement."], "caution": "Some of these results are doubtful; see the notes after them.", "structure": {"cell": {"a": 9.01, "b": 5.136, "c": 6.191, "beta": 118.35}, "sites": [["Yb", "4i", 0.2054, 0, 0.6864], ["Cd", "2a", 0, 0, 0], ["B", "4i", 0.4632, 0, 0.2553], ["O", "4i", 0.2918, 0, 0.1299], ["O", "8j", 0.0564, 0.2702, 0.3195]], "relaxed_in": "r²SCAN", "starting_structure": "a calculated one from the Open Quantum Materials Database"}, "values": {"magnetic_order": "none", "kind_of_order_is_decided_in_this_method": true, "net_moment_μB_per_formula_unit": 0.0}, "ground_state": {"method": "r²SCAN", "program": "dft", "energy_above_hull_meV_per_atom": 240}, "notes_on_the_results": {"notes": ["No lower state came from starting with parallel spins.", "r²SCAN puts ytterbium's filled 4f states too high, which often closes a gap. In that functional the crystal's electrons nearly fill whole bands, so the real one may well be a semiconductor.", "Spin–orbit coupling takes the ground state's density of states at the Fermi level from 0.38 to 0.23 per eV per atom."]}}